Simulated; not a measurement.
{"formula": "K6ZnO4", "space_group": "P6_3mc", "property": "electric field gradients and quadrupole couplings", "method": {"name": "r²SCAN", "program": "dft", "known_error": "In our tests on 74 crystals, 83 quadrupole couplings of various elements lay typically 10% from the measured ones, and within 25% four times in five, though small ones can be far off."}, "notes": ["The gradients are for atoms at rest. Vzz is the tensor's principal value of largest size. A coupling is the size of eQVzz/h, for the isotope's tabulated quadrupole moment Q (Stone, IAEA, INDC(NDS)-0833, 2021). A site's number counts its element's sites in the structure's order.", "The remaining notes are on the crystal's structure and ground state.", "The gap of an oxide of Zn, Cd, In or tetravalent Sn in r²SCAN is often half the real one."], "structure": {"cell": {"a": 8.417, "c": 6.551}, "sites": [["K", "6c", 0.1456, 0.8544, 0], ["K", "6c", 0.465, 0.535, 0.3274], ["Zn", "2b", "1/3", "2/3", 0.7172], ["O", "2b", "1/3", "2/3", 0.0247], ["O", "6c", 0.2002, 0.7998, 0.6174]], "relaxed_in": "r²SCAN", "starting_structure": "a calculated one from the Alexandria database"}, "values": {"sites": {"K1": {"Vzz_1e21_V_per_m2": 3.46, "asymmetry": 0.29, "isotope": "39K", "quadrupole_coupling_size_MHz": 5.05, "highest_NQR_line_MHz": 2.56}, "K2": {"Vzz_1e21_V_per_m2": -3.25, "asymmetry": 0.14, "isotope": "39K", "quadrupole_coupling_size_MHz": 4.73, "highest_NQR_line_MHz": 2.37}, "Zn": {"Vzz_1e21_V_per_m2": -0.52, "asymmetry": 0.0, "Vzz_axis": "along c (towards a neighbouring O)", "isotope": "67Zn", "quadrupole_coupling_size_MHz": 1.55, "highest_NQR_line_MHz": 0.464}, "O1": {"Vzz_1e21_V_per_m2": 3.96, "asymmetry": 0.0, "isotope": "17O", "quadrupole_coupling_size_MHz": 2.45, "highest_NQR_line_MHz": 0.734}, "O2": {"Vzz_1e21_V_per_m2": 5.38, "asymmetry": 0.07, "isotope": "17O", "quadrupole_coupling_size_MHz": 3.33, "highest_NQR_line_MHz": 0.998}}}, "ground_state": {"method": "r²SCAN", "program": "dft", "energy_above_hull_meV_per_atom": 0, "magnetic_order": "none"}, "run_times": {"this_property": ["r²SCAN single point with electric field gradients (22 atoms, 150 k-points): 59 s on 4 vCPUs (Intel Xeon)."]}}